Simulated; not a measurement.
{"material": "amorphous SiO₂/largely crystalline HfO₂ with an oxide layer of 75% Sr and 25% Ti", "family": "dipole layers between amorphous silica and largely crystalline hafnia", "design": {"dopant": "Ti", "codopant": "Sr", "share": 75}, "added_cations_1e14_per_cm2": {"Sr": 5.44, "Ti": 1.81}, "method": "Learned potentials made this structure. NEP89 quenched the two films, and PET-MAD relaxed them, and then, with every mass set to 25 u, melted the middle of the stack at 5000 K, held it at 3200 K for 4.5 ps, cooled it to 1400 K in 9 ps and then to 100 K, and relaxed it. r²SCAN at 500 eV (PAW, Γ point, dipole correction) then relaxed it for up to 12 steps, towards 0.12 eV/Å. Atoms tagged 0 stayed where the potentials put them, and those tagged 2 moved as one body. The undoped stacks' and crystalline oxides' values were calculated beforehand in the DFT code, with the same PAW files. A threshold shift is the vacuum step of a blank, which is the same stack with a layer of HfO₂, less this stack's.", "check_against_measurements": "This method missed its check: for six elements, differences between mean shifts were 0.32 V off, where 0.25 was allowed and predicting no change gives 0.44. That supports a large change's direction, and not its size. The other quantities are unchecked. Measured with Sr alone, in other stacks: the most negative of five caps of unknown dose (Kirsch et al., Applied Physics Letters, 2008), whose shifts were 0.25 to 0.6 V in size (Sivasubramani et al., VLSI Symposium 2007). Measured with Ti alone, in other stacks: about +0.25 V for 1 nm of its oxide (Maeng et al., Applied Physics Letters 96, 082905, 2010).", "limits": "There is no silicon channel, gate metal or fixed charge, and the layer was put at the interface by hand. The potentials have no explicit long-range electrostatics. PET-MAD's energies favour large dipoles more than r²SCAN's do, so it probably exaggerates differences between layers. The slab's free faces can set its gap. The melt's height is fixed by an assumed volume for each oxide, which the added thickness mostly repeats.", "note": "This is one small glass. Its step scatters from glass to glass by 0.6 to 1.2 V, depending on the layer, so only the mean of many is a prediction. A state's shares are as the DFT code divides it among the atoms, and another division would give other shares.", "zero_of_the_shifts": "The blank only adds HfO₂ to HfO₂, which should shift nothing, yet its vacuum step lies 0.26 ± 0.05 V from that of the stack with no layer, for an unknown cause. So the zero of these shifts is unsure by about that much, and those from the blank were mostly more negative than the measured ones.", "threshold_shift_of_all_cells_V": {"mean": -0.927, "standard_error": 0.08, "cells": 128, "mean_from_the_stack_with_no_layer": -0.662}, "r2SCAN": {"vacuum_step_hafnia_less_silica_eV": -1.436, "slab_gap_eV": 3.254, "highest_filled_state_shares": {"O": 0.94, "Si": 0.03, "Hf": 0.0, "Sr": 0.02, "Ti": 0.0}, "lowest_empty_state_shares": {"O": 0.2, "Si": 0.0, "Hf": 0.09, "Sr": 0.01, "Ti": 0.71}, "threshold_shift_V": -0.563, "largest_force_left_eV_per_angstrom": 0.513, "dopants": {"Sr": {"effective_coordination_number": 4.99, "oxygen_bond_angstrom": 2.504, "share_of_its_oxygens_on_Si": 0.39, "share_of_its_oxygens_on_Hf": 0.64}, "Ti": {"effective_coordination_number": 4.98, "oxygen_bond_angstrom": 1.919, "share_of_its_oxygens_on_Si": 0.18, "share_of_its_oxygens_on_Hf": 0.82}}, "Si_O_Si_bridges": 43, "oxygens_on_one_Si": 10, "O_O_bonds": 0}, "HSE06_on_that_structure": {"vacuum_step_hafnia_less_silica_eV": -1.557, "slab_gap_eV": 4.598}, "structure_from_the_learned_potentials": {"cell_angstrom": [10.5, 10.5, 29.0], "elements": "O O O O Si O O Si O O O Si O O Si O O Si O O O O O O O O O O Si O Si O Si O O Si O Si O O O O Si O Si O O Si O O Si Si Si O O Si O O O O O Si Si O Si Si O Si Si Si O O O O O O O O O O O Hf Hf O Hf Hf O O O O O O O O O O O O O Hf O Hf O Hf O O O Hf O O O O Hf O O O O O Hf O Hf O Hf Hf Hf Hf Hf Hf Hf Hf O O O Hf Hf O O Hf O O O Hf O Hf O O Sr O Sr Sr O O O O O O Sr Ti O Ti Sr Sr", "tags": "101111010100111100110011010010011000100010010101010101110000000101001001112111112221212111222121222222121211122211112212112111112122122222221112111111111111111111", "positions_angstrom": [[1.211, 2.095, 9.749], [8.316, 8.392, 5.455], [4.99, 5.114, 12.338], [4.391, 1.939, 9.724], [6.478, 1.216, 14.858], [1.434, 4.46, 10.903], [6.318, 6.711, 5.277], [7.027, 1.03, 11.765], [1.421, 1.264, 5.53], [8.078, 8.57, 9.932], [6.534, 1.057, 5.956], [5.37, 5.598, 5.968], [3.85, 9.856, 10.125], [4.348, 5.315, 9.768], [0.877, 1.503, 13.084], [6.485, 0.722, 13.297], [9.181, 1.003, 5.597], [1.27, 0.757, 8.828], [1.822, 2.155, 14.186], [0.13, 2.552, 12.094], [0.269, 9.429, 5.731], [5.67, 9.144, 5.763], [10.447, 9.113, 12.119], [3.242, 7.503, 8.993], [2.613, 5.385, 7.572], [6.723, 6.202, 10.561], [7.86, 4.992, 8.133], [8.038, 2.604, 7.313], [5.185, 6.023, 11.034], [3.978, 0.631, 5.731], [2.709, 4.539, 6.187], [9.246, 6.234, 10.038], [3.526, 8.324, 10.364], [3.137, 3.019, 6.484], [5.168, 0.045, 8.029], [8.206, 8.943, 8.356], [1.022, 9.988, 9.779], [0.126, 0.5, 6.114], [1.202, 4.577, 5.595], [2.591, 0.856, 7.901], [7.008, 2.588, 11.542], [9.595, 8.329, 7.777], [6.825, 8.054, 6.038], [4.619, 7.527, 11.238], [2.78, 1.459, 6.4], [6.223, 0.22, 10.584], [8.992, 4.563, 5.793], [8.042, 7.143, 10.723], [10.44, 6.802, 5.803], [8.501, 0.287, 11.839], [10.389, 5.257, 6.276], [1.257, 9.671, 11.346], [3.793, 6.082, 8.412], [1.787, 0.488, 12.135], [9.549, 3.676, 9.929], [9.342, 10.028, 12.976], [3.939, 5.173, 5.3], [8.042, 10.459, 7.79], [7.034, 8.044, 7.667], [0.086, 0.824, 7.726], [4.993, 6.322, 7.369], [9.786, 8.22, 6.162], [7.77, 4.099, 6.783], [8.365, 7.202, 12.282], [9.235, 4.966, 9.002], [4.945, 0.486, 9.589], [6.305, 4.276, 6.125], [5.329, 0.082, 6.406], [0.453, 3.234, 10.635], [7.97, 1.132, 6.678], [10.423, 5.112, 7.91], [2.186, 8.328, 11.335], [1.698, 0.421, 19.591], [10.474, 3.685, 15.873], [5.645, 7.161, 23.669], [10.062, 7.168, 19.836], [4.422, 3.702, 20.1], [9.829, 3.627, 20.097], [7.25, 6.651, 18.973], [4.467, 9.248, 17.778], [8.408, 1.91, 21.907], [1.688, 8.906, 23.296], [4.274, 0.158, 22.196], [7.077, 0.734, 18.742], [9.522, 3.66, 22.196], [5.808, 5.392, 19.542], [5.686, 5.404, 21.713], [4.494, 0.24, 20.075], [6.415, 2.835, 14.962], [9.328, 7.243, 15.959], [8.087, 7.156, 23.722], [2.835, 0.157, 23.72], [3.159, 5.408, 21.908], [2.304, 5.5, 19.195], [0.394, 7.159, 23.668], [4.17, 7.415, 16.121], [5.645, 3.657, 23.671], [0.438, 8.906, 21.71], [2.836, 3.657, 23.723], [1.687, 5.407, 23.295], [8.087, 0.157, 23.72], [6.94, 8.906, 23.297], [6.732, 3.62, 18.949], [1.688, 1.905, 23.296], [9.784, 9.086, 18.038], [0.436, 5.408, 21.709], [9.655, 0.156, 20.104], [0.546, 9.147, 19.63], [4.532, 7.022, 19.923], [3.158, 1.909, 21.907], [8.41, 8.907, 21.906], [8.407, 5.408, 21.906], [8.826, 7.288, 17.912], [7.309, 8.776, 17.236], [6.593, 7.349, 14.834], [1.777, 6.351, 16.821], [8.086, 3.659, 23.723], [5.686, 1.899, 21.714], [8.442, 0.096, 17.488], [0.435, 1.898, 21.712], [0.256, 5.666, 15.631], [9.827, 1.558, 17.718], [6.938, 1.906, 23.298], [5.612, 8.775, 16.07], [3.293, 3.829, 18.318], [3.276, 7.101, 17.955], [1.45, 2.367, 16.169], [0.38, 5.25, 19.463], [4.273, 3.659, 22.2], [5.671, 1.952, 19.563], [2.836, 7.157, 23.721], [5.686, 8.905, 21.713], [2.2, 8.618, 18.73], [9.524, 0.158, 22.194], [6.939, 5.407, 23.298], [3.158, 8.907, 21.906], [0.395, 3.659, 23.665], [4.274, 7.159, 22.197], [5.646, 0.158, 23.669], [0.395, 0.158, 23.668], [4.158, 1.91, 18.23], [0.224, 1.846, 19.53], [4.606, 5.34, 17.868], [9.524, 7.158, 22.194], [9.093, 5.594, 14.157], [10.238, 0.618, 13.812], [8.195, 3.386, 16.904], [1.375, 3.166, 18.469], [0.465, 6.371, 12.095], [3.613, 3.263, 11.288], [5.399, 0.138, 15.47], [1.474, 5.816, 14.121], [2.225, 0.646, 16.993], [9.702, 5.444, 17.825], [7.835, 0.904, 15.8], [2.945, 3.595, 16.323], [7.266, 4.228, 13.061], [8.289, 7.307, 14.298], [8.647, 9.119, 14.073], [3.236, 0.094, 18.381], [3.703, 5.467, 14.857], [6.127, 8.931, 19.487]]}, "structure_after_r2SCAN": {"cell_angstrom": [10.5, 10.5, 29.0], "elements": "O O O O Si O O Si O O O Si O O Si O O Si O O O O O O O O O O Si O Si O Si O O Si O Si O O O O Si O Si O O Si O O Si Si Si O O Si O O O O O Si Si O Si Si O Si Si Si O O O O O O O O O O O Hf Hf O Hf Hf O O O O O O O O O O O O O Hf O Hf O Hf O O O Hf O O O O Hf O O O O O Hf O Hf O Hf Hf Hf Hf Hf Hf Hf Hf O O O Hf Hf O O Hf O O O Hf O Hf O O Sr O Sr Sr O O O O O O Sr Ti O Ti Sr Sr", "tags": "101111010100111100110011010010011000100010010101010101110000000101001001112111112221212111222121222222121211122211112212112111112122122222221112111111111111111111", "positions_angstrom": [[1.218, 2.088, 9.752], [8.316, 8.392, 5.455], [5.09, 5.061, 12.277], [4.322, 1.912, 9.763], [6.544, 1.49, 14.618], [1.456, 4.433, 10.966], [6.318, 6.711, 5.277], [7.18, 1.226, 11.478], [1.421, 1.264, 5.53], [8.081, 8.584, 9.932], [6.534, 1.057, 5.956], [5.37, 5.598, 5.968], [3.944, 9.816, 10.177], [4.325, 5.282, 9.752], [0.84, 1.478, 13.032], [6.638, 1.148, 13.032], [9.181, 1.003, 5.597], [1.27, 0.757, 8.828], [1.803, 2.195, 14.064], [0.07, 2.531, 12.063], [0.269, 9.429, 5.731], [5.67, 9.144, 5.763], [10.392, 9.082, 12.051], [3.267, 7.503, 9.008], [2.613, 5.385, 7.572], [6.691, 6.235, 10.414], [7.86, 4.992, 8.133], [8.038, 2.604, 7.313], [5.198, 5.984, 10.976], [3.978, 0.631, 5.731], [2.709, 4.539, 6.187], [9.246, 6.245, 10.015], [3.546, 8.304, 10.391], [3.137, 3.019, 6.484], [5.168, 0.045, 8.029], [8.206, 8.943, 8.356], [1.046, 9.962, 9.746], [0.126, 0.5, 6.114], [1.202, 4.577, 5.595], [2.591, 0.856, 7.901], [7.247, 2.75, 11.104], [9.595, 8.329, 7.777], [6.825, 8.054, 6.038], [4.584, 7.454, 11.289], [2.78, 1.459, 6.4], [6.312, 0.303, 10.454], [8.992, 4.563, 5.793], [8.018, 7.136, 10.661], [10.44, 6.802, 5.803], [8.608, 0.402, 11.616], [10.389, 5.257, 6.276], [1.23, 9.641, 11.316], [3.793, 6.082, 8.412], [1.755, 0.456, 12.101], [9.588, 3.694, 9.92], [9.273, 10.072, 12.815], [3.939, 5.173, 5.3], [8.042, 10.459, 7.79], [7.034, 8.044, 7.667], [0.086, 0.824, 7.726], [4.993, 6.322, 7.369], [9.786, 8.22, 6.162], [7.77, 4.099, 6.783], [8.288, 7.112, 12.225], [9.235, 4.966, 9.002], [4.948, 0.494, 9.58], [6.305, 4.276, 6.125], [5.329, 0.082, 6.406], [0.466, 3.227, 10.634], [7.97, 1.132, 6.678], [10.423, 5.112, 7.91], [2.185, 8.32, 11.33], [1.791, 0.779, 19.331], [10.533, 3.94, 15.654], [5.768, 7.52, 23.361], [10.184, 7.509, 19.497], [4.58, 4.023, 19.806], [9.984, 4.007, 19.773], [7.328, 7.038, 18.726], [4.652, 9.645, 17.512], [8.531, 2.269, 21.598], [1.811, 9.266, 22.987], [4.397, 0.517, 21.888], [7.231, 1.097, 18.442], [9.645, 4.019, 21.888], [5.927, 5.725, 19.244], [5.809, 5.763, 21.405], [4.623, 0.598, 19.787], [6.359, 3.096, 14.792], [9.419, 7.588, 15.678], [8.21, 7.515, 23.413], [2.958, 0.516, 23.411], [3.282, 5.767, 21.599], [2.518, 5.713, 19.049], [0.518, 7.518, 23.359], [4.059, 7.715, 15.983], [5.768, 4.016, 23.362], [0.56, 9.265, 21.402], [2.959, 4.016, 23.415], [1.81, 5.766, 22.987], [8.21, 0.516, 23.411], [7.063, 9.265, 22.988], [6.861, 3.979, 18.666], [1.811, 2.264, 22.987], [9.906, 9.423, 17.723], [0.559, 5.767, 21.401], [9.752, 0.506, 19.791], [0.652, 9.506, 19.32], [4.615, 7.375, 19.601], [3.282, 2.268, 21.598], [8.533, 9.266, 21.598], [8.53, 5.768, 21.597], [8.913, 7.622, 17.646], [7.403, 9.11, 16.937], [6.556, 7.335, 14.824], [1.458, 6.642, 17.094], [8.209, 4.018, 23.414], [5.809, 2.258, 21.405], [8.566, 0.416, 17.181], [0.558, 2.258, 21.403], [0.279, 5.921, 15.52], [10.006, 1.854, 17.379], [7.061, 2.265, 22.989], [5.617, 9.01, 15.86], [3.436, 4.105, 18.034], [3.302, 7.356, 17.851], [1.485, 2.648, 16.038], [0.534, 5.621, 19.025], [4.396, 4.018, 21.891], [5.812, 2.298, 19.269], [2.959, 7.516, 23.412], [5.81, 9.264, 21.404], [2.382, 9.011, 18.518], [9.647, 0.517, 21.886], [7.062, 5.766, 22.989], [3.282, 9.266, 21.598], [0.518, 4.018, 23.357], [4.397, 7.518, 21.888], [5.769, 0.518, 23.36], [0.518, 0.517, 23.359], [4.324, 2.239, 17.926], [0.315, 2.202, 19.244], [4.715, 5.636, 17.569], [9.647, 7.517, 21.886], [9.111, 5.693, 14.13], [10.198, 0.572, 13.733], [8.223, 3.724, 16.603], [1.496, 3.477, 18.16], [0.505, 6.386, 12.081], [3.6, 3.214, 11.381], [5.504, 0.321, 15.111], [1.621, 6.127, 14.14], [2.344, 0.937, 16.768], [9.59, 5.71, 17.53], [7.926, 1.234, 15.511], [2.985, 3.923, 16.055], [7.416, 4.24, 12.826], [8.228, 7.394, 14.19], [8.362, 9.226, 13.794], [3.354, 0.406, 18.142], [4.034, 5.695, 14.68], [6.272, 9.297, 19.204]]}, "run_times": ["melt and quench of 2 cells with the learned potential PET-MAD, 64 runs (162 atoms): 2,042 to 5,028 s each on 4 vCPUs (AMD EPYC, Intel Xeon).", "r²SCAN relaxation, 128 runs (162 atoms): 118 to 1,230 s each on 16 vCPUs (AMD EPYC, Intel Xeon).", "HSE06 single point, 4 runs (162 atoms): 370 to 527 s each on 16 vCPUs (AMD EPYC)."]}